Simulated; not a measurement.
{"formula": "ScSe2", "space_group": "P-1", "property": "infrared spectrum", "method": {"name": "r²SCAN+rVV10, from the harmonic vibrations at Γ and the Born charges, with the response to a field in r²SCAN", "program": "dft", "known_error": "In our tests of r²SCAN on 200 measured infrared and Raman lines of 41 crystals, half of the frequencies were within 1.6% and nine in ten within 7%, soft ones worst, but no intensity was compared with a measurement."}, "notes": ["By symmetry, the optical modes are 9Ag, seen in Raman spectra alone; and 6Au, seen in infrared spectra alone.", "Only a few kinds of bond are examined in naming a mode's motion, so it may also stretch others.", "The lines are at their harmonic, transverse frequencies. Stability away from Γ wasn't calculated. Intensities are areas, averaged over directions and for a mole of the formula as it's written. A relative one has the largest as 100, and is null where symmetry forbids the line. Only the main shares of the kinetic energy are given.", "The remaining notes are on the crystal's structure and ground state.", "The gap in r²SCAN+rVV10 is typically 20 to 30% too narrow, by our tests."], "structure": {"cell": {"a": 3.852, "b": 5.966, "c": 7.122, "alpha": 69.81, "beta": 82.59, "gamma": 81.03}, "sites": [["Sc", "2i", 0.1973, 0.4657, 0.2272], ["Se", "2i", 0.2119, 0.7845, 0.8686], ["Se", "2i", 0.4061, 0.3044, 0.614]], "relaxed_in": "r²SCAN+rVV10", "starting_structure": "a calculated one from the Alexandria database"}, "values": {"infrared_active_lines": 6, "strongest_line_cm-1": 227, "its_intensity_km_per_mol": 601, "total_intensity_km_per_mol": 1260, "highest_polar_longitudinal_frequency_cm-1": 322, "lines": [{"frequency_cm-1": 77, "symmetry": "Ag", "relative_intensity": null, "raman_active": true, "kinetic_energy": "Se 66%, Sc 34%"}, {"frequency_cm-1": 94, "symmetry": "Ag", "relative_intensity": null, "raman_active": true, "kinetic_energy": "Se 79%, Sc 21%"}, {"frequency_cm-1": 95, "symmetry": "Au", "relative_intensity": 6, "raman_active": false, "kinetic_energy": "Se 90%"}, {"frequency_cm-1": 113, "symmetry": "Au", "relative_intensity": 3, "raman_active": false, "kinetic_energy": "Se 97%"}, {"frequency_cm-1": 137, "symmetry": "Ag", "relative_intensity": null, "raman_active": true, "kinetic_energy": "Se 96%"}, {"frequency_cm-1": 155, "symmetry": "Ag", "relative_intensity": null, "raman_active": true, "kinetic_energy": "Se 100%"}, {"frequency_cm-1": 165, "symmetry": "Au", "relative_intensity": 4, "raman_active": false, "kinetic_energy": "Se 96%"}, {"frequency_cm-1": 165, "symmetry": "Ag", "relative_intensity": null, "raman_active": true, "kinetic_energy": "Se 88%"}, {"frequency_cm-1": 196, "symmetry": "Ag", "relative_intensity": null, "raman_active": true, "kinetic_energy": "Se 70%, Sc 30%"}, {"frequency_cm-1": 197, "symmetry": "Au", "relative_intensity": 71, "raman_active": false, "kinetic_energy": "Sc 67%, Se 33%", "motion": "stretches Sc–Se"}, {"frequency_cm-1": 205, "symmetry": "Ag", "relative_intensity": null, "raman_active": true, "kinetic_energy": "Sc 56%, Se 44%", "motion": "stretches Sc–Se"}, {"frequency_cm-1": 211, "symmetry": "Ag", "relative_intensity": null, "raman_active": true, "kinetic_energy": "Sc 63%, Se 37%", "motion": "stretches Sc–Se"}, {"frequency_cm-1": 227, "symmetry": "Au", "relative_intensity": 100, "raman_active": false, "kinetic_energy": "Sc 77%, Se 23%", "motion": "stretches Sc–Se"}, {"frequency_cm-1": 267, "symmetry": "Au", "relative_intensity": 26, "raman_active": false, "kinetic_energy": "Sc 72%, Se 28%", "motion": "stretches Sc–Se"}, {"frequency_cm-1": 305, "symmetry": "Ag", "relative_intensity": null, "raman_active": true, "kinetic_energy": "Sc 79%, Se 21%", "motion": "stretches Sc–Se"}]}, "ground_state": {"method": "r²SCAN+rVV10", "program": "dft", "energy_above_hull_meV_per_atom": 107, "magnetic_order": "none"}, "notes_on_the_results": {"notes": ["The Born charges, as means over directions and each element's atoms, are 3.51 for Sc and −1.75 for Se. A line's dipole needn't follow from the mean Born charges, since their principal values run from 1.90 to 4.67 for Sc and from −3.40 to 1.05 for Se.", "The remaining notes are on the crystal's structure and ground state.", "Another structure of this formula, one from Alexandria in space group C2/m, lies 53 meV per atom below the crystal."]}, "run_times": {"this_property": ["r²SCAN+rVV10 finite-difference Γ-point phonons with their ground state (6 atoms, 112 k-points): 70 s on 16 vCPUs (Intel Xeon).", "r²SCAN DFPT permittivity and Born charges with their ground state (6 atoms, 112 k-points, further k-points of its own for the field's response): 89 s on 16 vCPUs (Intel Xeon).", "Together these used 42 vCPU-minutes."]}}